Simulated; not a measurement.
{"formula": "MgSnF4", "space_group": "Cmc2_1", "property": "band gap", "method": {"name": "HSE06, without phonons or spin–orbit coupling, but for the values that name the coupling", "program": "dft"}, "notes": ["HSE06's band edges were sought on its k-mesh, at points where the ground state's bands lie at or near their edges, and where its own levels pointed to a narrower gap. So a place that symmetry doesn't fix is usually taken from those bands, and is only rough.", "The change that spin–orbit coupling makes to the gap is from HSE06 made self-consistent with it.", "Coordinates of k are in the reciprocal axes of the conventional cell."], "caution": "The crystal's structure or ground state is in some doubt; see the notes after the results.", "values": {"band_gap_eV": 5.62, "gap_type": "indirect", "valence_top_at": "near k = (0.43, 0.94, 0.38)", "conduction_bottom_at": "near k = (0, 1, 0.43)", "least_direct_gap_eV": 5.84, "least_direct_gap_at": "near k = (0, 1, 0.43)", "band_gap_with_spin_orbit_eV": 5.59, "least_direct_gap_with_spin_orbit_eV": 5.81}, "structure": {"cell": {"a": 4.115, "b": 14.284, "c": 5.696}, "sites": [["Mg", "4a", 0, 0.0886, 0], ["Sn", "4a", 0, 0.3443, 0.0614], ["F", "4a", 0, 0.0132, 0.2747], ["F", "4a", 0, 0.1759, 0.7204], ["F", "4a", 0, 0.2059, 0.1893], ["F", "4a", 0, 0.3949, 0.4348]], "relaxed_in": "r²SCAN", "starting_structure": "a calculated one from the Alexandria database"}, "ground_state": {"method": "r²SCAN", "program": "dft", "energy_above_hull_meV_per_atom": 34, "band_gap_eV": 4.9, "band_gap_with_spin_orbit_eV": 4.86, "magnetic_order": "none"}, "notes_on_the_results": {"notes": ["The remaining notes are on the crystal's structure and ground state.", "Another structure of this formula, one from Alexandria in space group P-1, lies 6 meV per atom below the crystal."], "on_the_method": {"known_error": "In our tests on ten ionic halides to which it gave 4 to 6 eV, HSE06 was 1.1 to 2.6 eV narrower than the measured band gap."}}, "run_times": {"this_property": ["HSE06 single point with band energies, 2 runs (12 atoms, 36 k-points): 13 s (bands at 2 k-points) and 21 s (bands at 8 k-points) on 16 vCPUs (AMD EPYC).", "HSE06+SOC single point with band energies (12 atoms, 36 k-points, bands at 2 k-points): 90 s on 16 vCPUs (AMD EPYC).", "Together these used 33 vCPU-minutes."]}}